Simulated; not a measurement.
{"formula": "La5AuGa4", "space_group": "P4/mmm", "property": "optical response and colour of a metal", "method": {"name": "r²SCAN", "program": "dft", "known_error": "In our tests on 21 metals, its reflectance near 633 nm missed the measured one by 4 percentage points in the median, but by 19 to 28 in copper, TiN and AuAl₂, and in an earlier test by 38 in VN."}, "notes": ["The spectrum is that of independent particles, without local fields or spin–orbit coupling. The free electrons' damping isn't calculated, but taken as 0.1 eV. The transitions between bands are smeared by 0.1 eV, and their lifetimes, which would smooth peaks and dips, are left out.", "A reflectance is a flat surface's at normal incidence, and the colour is that of its mirror reflection in daylight. They and ε are means over polarisations. The film is free-standing and has that mean ε, and the sunlight is AM1.5G. The sphere is far smaller than the wavelength, and a value for a range is a mean over photon energy.", "r²SCAN misplaces the f levels of La, so the transitions from or to them are unreliable.", "The lowest plasmon is taken as the first energy at which ε₁ rises through zero with an ε₂ under 2, or under 5 if that zero is sharp. The strongest peak of energy loss can lie far higher. Over 8 eV ε₁ often grazes zero, so the plasmon can be many eV wide, and another zero could have counted. Its energy hasn't been tested against measurement."], "structure": {"cell": {"a": 3.752, "c": 19.048}, "sites": [["La", "1a", 0, 0, 0], ["La", "2g", 0, 0, 0.1992], ["La", "2g", 0, 0, 0.3985], ["Au", "1d", 0.5, 0.5, 0.5], ["Ga", "2h", 0.5, 0.5, 0.0987], ["Ga", "2h", 0.5, 0.5, 0.2994]], "relaxed_in": "r²SCAN", "starting_structure": "a calculated one from the Alexandria database"}, "values": {"unscreened_plasma_energy_of_free_electrons_eV": 3.07, "least_unscreened_plasma_energy_over_polarisations_eV": 2.32, "polarisation_of_plasmon_and_onset": "across c", "lowest_plasmon_eV": 12.31, "interband_onset_eV": null, "reflectance_percent": {"450 nm": 61, "550 nm": 62, "633 nm": 61, "650 nm": 62}, "permittivity_at_633_nm": {"ε1": -6.3, "ε2": 22}, "interband_ε2": {"0.5 eV": 55, "0.75 eV": 40, "1 eV": 46, "1.25 eV": 46, "1.5 eV": 34, "2 eV": 22, "3 eV": 9.3, "5 eV": 6.9}, "plasmonic_quality_−ε1/ε2_at_633_nm": 0.29, "colour_CIELAB": {"L*": 83, "a*": -2, "b*": 1, "C*": 2}, "sunlight_absorbed_by_an_opaque_piece_percent": 37, "daylight_through_a_10_nm_film_percent": 21, "width_of_hyperbolic_range_eV": 0.0, "absorption_of_a_small_sphere_in_water_um2_per_um3": {"400 to 700 nm": 18, "700 to 1350 nm": 3.8}, "mean_interband_ε2_from_800_to_2500_nm": 43}, "ground_state": {"method": "r²SCAN", "program": "dft", "energy_above_hull_meV_per_atom": 72, "magnetic_order": "none"}, "notes_on_the_results": {"notes": ["The free electrons' plasma energy is 3.07 eV (3.4 across c and 2.3 along c). The plasmon is given for light polarised across c, where the crystal conducts best. That polarisation's ε₁ first rises through zero at 0.62 eV, but with an ε₂ of 36 that is too damped to count as a plasmon. The lowest zero that is sharp, or has little loss, is the plasmon at 12.31 eV.", "Up to 8 eV, the mean ε₂ of the transitions between bands has a local peak of 7.0 at 5.1 eV. For light polarised across c, the ε₂ of the transitions between bands is already over 1 at 0.3 eV, the lowest energy that is looked at, so no onset is given. A clear window, in which it stays under 1 just above the plasmon, is looked for only where the plasmon lies under 5 eV.", "At 633 nm, depending on the polarisation, it reflects 62% across c and 59% along c, a contrast of 3 points.", "Between 0.5 and 5 eV, a small sphere of it in water absorbs with its most prominent peak at 4.35 eV, where its cross-section for each volume is 84 μm² per μm³ and ε is −1.8 + 4.6i for the polarisation that absorbs most. The sphere's plasmon needs ε₁ near −3.5 and a small ε₂.", "From 0.87 eV to 1.29 eV, ε₁ is negative for one polarisation and positive for another, and that is the widest of several such stretches. But to count as hyperbolic it has to be larger in size than ε₂ in both, and no such range is 0.05 eV wide. Within that stretch it comes nearest at 1.21 eV, where ε is 6.9 + 50i across c and −5.5 + 42i along c."]}, "run_times": {"this_property": ["r²SCAN single point with independent-particle optics (10 atoms, 256 k-points, 128-point k-mesh for the optics, 201 bands, k·p interpolation between the k-points): 2.3 min on 4 vCPUs (AMD EPYC)."]}}